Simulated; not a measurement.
{"formula": "Ba2La3NpN6", "space_group": "C2/m", "property": "electric field gradients and quadrupole couplings", "method": {"name": "r²SCAN", "program": "dft", "known_error": "In our tests on 74 crystals, none a known magnet or with a U, 83 quadrupole couplings lay typically 10% from the measured ones, but small ones can be far off, and in four salts with nearly degenerate d orbitals Fe's Mössbauer splittings were mostly 1.6 to 3 times too large."}, "notes": ["The gradients are for atoms at rest. Vzz is the tensor's principal value of largest size. A coupling is the size of eQVzz/h, for the isotope's tabulated quadrupole moment Q (Stone, IAEA, INDC(NDS)-0833, 2021). A site's number counts its element's sites in the structure's order.", "Spin–orbit coupling is left out, which can move the gradients at and beside Np. In our tests it moved some heavy elements' by next to nothing, and Bi's in Bi₂Se₃ by over half.", "The gradients are those of the magnetic state, whose order, uneven filling of the orbitals or slight distortion can give a site a gradient or an asymmetry that the structure's symmetry forbids. Where it makes a site's atoms differ, the largest is given. An NQR line leaves out the hyperfine field of that order, which would split it.", "The remaining notes are on the crystal's structure and ground state.", "A partly filled 5f shell has several states in r²SCAN, and a calculation can end in one that is up to 0.1 eV per atom above the lowest, with another gap and another ranking of the magnetic orders. In our tests, r²SCAN's volumes for metals with moments on uranium, plutonium or americium ran from 6% too small to 15% too large.", "The ground state's moments on neptunium are the spins alone, without the orbital moments that spin–orbit coupling brings. The real moments on neptunium, and their order, may be quite different, and in many such metals they vanish.", "r²SCAN can give a metal moments that are too large, or that the real one lacks, and can choose the wrong order."], "caution": "Some of these results are doubtful; see the notes after them.", "values": {"sites": {"Ba": {"Vzz_1e21_V_per_m2": 11.2, "asymmetry": 0.49, "isotope": "137Ba", "quadrupole_coupling_size_MHz": 63.9, "highest_NQR_line_MHz": 33.2}, "La1": {"Vzz_1e21_V_per_m2": -26.3, "asymmetry": 0.3, "isotope": "139La", "quadrupole_coupling_size_MHz": 131, "highest_NQR_line_MHz": 27.9}, "La2": {"Vzz_1e21_V_per_m2": -18.3, "asymmetry": 0.72, "isotope": "139La", "quadrupole_coupling_size_MHz": 91.0, "highest_NQR_line_MHz": 18.4}, "Np": {"Vzz_1e21_V_per_m2": null}, "N1": {"Vzz_1e21_V_per_m2": 1.23, "asymmetry": 0.23, "Vzz_axis": "at 88° to its shortest bond (to La)", "isotope": "14N", "quadrupole_coupling_size_MHz": 0.606, "highest_NQR_line_MHz": 0.489}, "N2": {"Vzz_1e21_V_per_m2": 1.47, "asymmetry": 0.82, "Vzz_axis": "towards a neighbouring Np", "isotope": "14N", "quadrupole_coupling_size_MHz": 0.725, "highest_NQR_line_MHz": 0.691}}}, "structure": {"cell": {"a": 6.528, "b": 11.711, "c": 6.365, "beta": 110.03}, "sites": [["Ba", "4g", 0, 0.1697, 0], ["La", "2c", 0, 0, 0.5], ["La", "4h", 0, 0.3503, 0.5], ["Np", "2b", 0, 0.5, 0], ["N", "4i", 0.2969, 0, 0.2679], ["N", "8j", 0.2036, 0.3753, 0.2248]], "relaxed_in": "r²SCAN", "starting_structure": "a calculated one from the Alexandria database"}, "ground_state": {"method": "r²SCAN", "program": "dft", "energy_above_hull_meV_per_atom": 59, "magnetic_order": "ferromagnetic", "kind_of_order_is_decided_in_this_method": false}, "notes_on_the_results": {"notes": ["In 10²¹ V/m², Vzz comes out as +31.1 (asymmetry 0.88) at Np. That isn't given as a value, since the f shell may be partly filled, and this calculation can't be relied on for which of its orbitals are filled.", "By Löwdin's projections, N1's p orbital along the axis of Vzz holds 1.33 electrons, and the two across it 1.36 each on average; N2's p orbital along the axis of Vzz holds 1.29 electrons, and the two across it 1.36 each on average. These counts move charge from anions to cations, so they compare only between sites with like neighbours, and to about 0.03 electron. In our tests an imbalance of under 0.2 electron followed the gradient poorly.", "At Ba, La1 and La2, a coarser mesh of k-points may change the gradient by up to a quarter, or by 0.04 × 10²¹ V/m² where it is small.", "Where the asymmetry is near 1, Vzz's sign and axis say little.", "The remaining notes are on the crystal's structure and ground state.", "The magnetic order is undecided, since the lowest states are too close to rank with confidence.", "The ground state's Fermi level lies about 0.5 eV above a gap of about 0.7 eV, with 1 electron between them for every 12 atoms. DFT can miss strong correlation in the 5f bands of neptunium, so the real states at the Fermi level may be quite different."]}, "run_times": {"this_property": ["r²SCAN single point with electric field gradients, 2 runs (12 atoms, spin-polarised): 95 s (432 k-points) and 2.0 min (840 k-points) on 16 vCPUs (Intel Xeon).", "r²SCAN single point (12 atoms, 432 k-points, spin-polarised): 99 s on 16 vCPUs (Intel Xeon).", "Together these used 84 vCPU-minutes."]}}